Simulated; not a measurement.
{"formula": "InGaF6", "space_group": "R-3", "property": "dielectric response", "method": {"name": "r²SCAN perturbation theory, at 0 K", "program": "dft", "known_error": "In our tests against measurements, in r²SCAN, electronic permittivities of main-group and closed-shell compounds were typically 4% too high (65 crystals), and static ones under 20 were 4% off (85, mostly measured at room temperature)."}, "notes": ["The indices and the reflectance, at normal incidence, hold well below the gap and above the vibrations, and the polarisability is by Clausius and Mossotti's relation. A single permittivity is a mean over directions, and the single index and the reflectance follow from the mean electronic permittivity. The principal indices are listed lowest first, and the birefringence is their spread.", "Tensors have x along a and y in the plane of a and b, and a Born tensor is that of the atom at its site's listed position, with a row for each direction of the field.", "The listed frequencies are harmonic, at Γ and transverse, with each degenerate set given once. Stability away from Γ wasn't calculated.", "The remaining notes are on the crystal's structure and ground state.", "The gap of a halide in r²SCAN is typically 25 to 35% too narrow, by our tests."], "values": {"static_permittivity": 5.99, "electronic_permittivity": 2.24, "ionic_permittivity": 3.74, "refractive_index": 1.5, "principal_refractive_indices": [1.493, 1.493, 1.505], "birefringence": 0.012, "reflectance_below_the_gap": 0.04, "electronic_polarisability_Å3_per_formula_unit": 7.25, "static_permittivity_tensor": [[5.7, 0, 0], [0, 5.7, 0], [0, 0, 6.56]], "electronic_permittivity_tensor": [[2.23, 0, 0], [0, 2.23, 0], [0, 0, 2.26]], "born_charges_e": [{"site": "In", "mean": 3.27, "tensor": [[3.23, -0.23, 0], [0.23, 3.23, 0], [0, 0, 3.34]]}, {"site": "Ga", "mean": 3.2, "tensor": [[3.15, 0.34, 0], [-0.34, 3.15, 0], [0, 0, 3.32]]}, {"site": "F", "mean": -1.08, "tensor": [[-1.2, -0.29, 0.44], [-0.25, -0.93, 0.28], [0.43, 0.28, -1.11]]}], "infrared_active_frequencies_cm-1": [152, 162, 193, 225, 337, 343, 534, 543], "permittivity_that_each_adds": [0.83, 0.77, 0.59, 0.4, 0.51, 0.0, 0.26, 0.38], "other_optical_frequencies_cm-1": [135, 232, 276, 308, 417, 628], "highest_polar_longitudinal_frequency_cm-1": 633}, "structure": {"cell": {"a": 5.102, "c": 13.812}, "sites": [["In", "3a", 0, 0, 0], ["Ga", "3b", 0, 0, 0.5], ["F", "18f", 0.0191, 0.3793, 0.246]], "relaxed_in": "r²SCAN", "starting_structure": "a calculated one from the Alexandria database"}, "ground_state": {"method": "r²SCAN", "program": "dft", "energy_above_hull_meV_per_atom": 0, "magnetic_order": "none"}, "notes_on_the_results": {"notes": ["Of the 3.74 that the ions add to the mean permittivity, 0.83 comes from the vibration at 152 cm⁻¹ (kinetic energy 81% F and 17% In), 0.77 from that at 162 cm⁻¹ (65% F and 34% In) and 0.59 from that at 193 cm⁻¹ (50% F, 27% Ga and 23% In). The polar vibrations' mean frequency, weighted by what each adds and taken over inverse squares, is 198 cm⁻¹.", "The lowest optical vibration's kinetic energy is 100% F, and the highest one's 100% F.", "The structure's symmetry forbids piezoelectricity."]}, "run_times": {"this_property": ["r²SCAN DFPT Γ-point phonons, permittivity and Born charges with their ground state (8 atoms, 98 k-points, further k-points of its own for the field's response): 12 s on 16 vCPUs (AMD EPYC)."]}}